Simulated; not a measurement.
{"formula": "VB2", "space_group": "P6/mmm", "property": "electron–phonon coupling and superconductivity", "method": {"name": "Harmonic phonons and their coupling to the electrons by linear response in r²SCAN, without spin–orbit coupling, and then the isotropic Eliashberg equations, with an assumed μ* of 0.13, the conventional value (arXiv:cond-mat/9604124), which we take at the phonons' root mean square energy", "program": "dft", "known_error": "In our tests on 39 superconductors it gave 0.3 to 5.5 times the measured transition temperature, and typically 1.3 times, on 20 its λ was typically 1.5 times the value inferred from experiment, and a few metals that hardly superconduct, or don't, got transitions of up to 12 K."}, "notes": ["The mesh of phonons stands for a supercell 12 Å wide. The electrons' smearing of 0.4 eV, with which the phonons were calculated, can hide a weak charge-density wave. For the sums over the Fermi surface, the phonons and their coupling were interpolated onto a much denser mesh.", "The anisotropic transition temperature is from equations that let the gap vary over the Fermi surface, and follow the density of states away from the Fermi level.", "A transition temperature of zero means that none was found down to 0.1 K."], "structure": {"cell": {"a": 2.986, "c": 3.013}, "sites": [["V", "1a", 0, 0, 0], ["B", "2d", "1/3", "2/3", 0.5]], "relaxed_in": "r²SCAN", "starting_structure": "a measured one from the Crystallography Open Database"}, "values": {"electron_phonon_coupling_lambda": 0.32, "lambda_by_the_element_that_moves": {"V": 0.2, "B": 0.12}, "three_lowest_branches_share_of_lambda_percent": 64, "most_strongly_coupled_share_of_the_zone_that_gives_half_of_lambda_percent": 42, "superconducting_temperature_K": 0.0, "superconducting_temperature_at_other_mu_star_K": {"0.10": 0.36, "0.16": 0}, "superconducting_temperature_anisotropic_K": 0.43, "sommerfeld_coefficient_with_phonon_enhancement_mJ_per_K2_per_mol_of_formula_units": 3.8, "states_of_both_spins_at_fermi_level_per_eV_per_atom": 0.41, "plasma_energy_eV": 6.2, "root_mean_square_fermi_speed_1e6_m_per_s": 0.53, "coupling_weighted_logarithmic_mean_phonon_energy_meV": 44, "coupling_weighted_root_mean_square_phonon_energy_meV": 54, "lambda_times_mean_square_phonon_energy_meV2": 900, "phonon_energy_below_which_half_of_lambda_lies_meV": 36, "highest_phonon_energy_meV": 120}, "measured": ["The measured Sommerfeld coefficient is 4 mJ/K² per mole of formula units, from the heat capacity, on a strongly textured, nearly single-crystalline sample (Bauer et al., arXiv:1412.1629, 2014).", "A measured coefficient includes the enhancement of the electrons' mass by phonons and by spin fluctuations.", "Measured: Sommerfeld coefficient 1.61 mJ/(K²·mol of atoms).", "Measured: Sommerfeld coefficient 1.33 mJ/(K² mol of atoms) (from the heat capacity, on a strongly textured, nearly single-crystalline sample)."], "ground_state": {"method": "r²SCAN", "program": "dft", "energy_above_hull_meV_per_atom": 0, "magnetic_order": "none"}, "notes_on_the_results": {"notes": ["With an eighth of the points on the mesh for the Fermi surface, λ comes out within 1%. The full mesh's density of states is within 3% of the converged one. The phonons' own mesh wasn't refined."]}, "run_times": {"this_property": ["r²SCAN single point (3 atoms, 8×8×8 k-mesh): 6 s on 4 vCPUs (Intel Xeon Platinum 8259CL).", "r²SCAN relaxation (3 atoms, 1,764 k-points, 6 steps): 4 s on 4 vCPUs (AMD EPYC 9R45).", "r²SCAN relaxation (3 atoms, 22×22×22 k-mesh, 4 steps): 4 s on 16 vCPUs (AMD EPYC).", "r²SCAN DFPT electron–phonon coupling with its ground state, Boltzmann resistivity and Eliashberg equations (3 atoms, 12×12×12 k-mesh, 4×4×4 q-mesh, 32×32×32 fine k- and q-mesh): 9.5 min on 16 vCPUs (AMD EPYC).", "Together these used 2.6 vCPU-hours."]}}